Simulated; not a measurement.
{"formula": "Li3Hg2Tl", "space_group": "P4/mmm", "property": "relaxed structure and formation energy", "method": {"name": "r²SCAN", "program": "our DFT code", "known_error": "On alloys and other crystals with few anions or none in our tests, it missed measured formation enthalpies by 0.05 eV per atom and volumes by 1.5% on average. Its competing phases and elements may have used any of our builds. Put on one zero, their energies agreed within 0.13 meV per atom in nine of ten, but about one magnetic run in fifty ended in another state."}, "notes": ["A learned potential took the relaxation's first steps, and DFT finished it. No distortion of lower symmetry was looked for, except any that an order of spins or orbitals brings, so the crystal may be unstable against one.", "The values with spin–orbit coupling rest on a further run, with no atom moved. All the others leave it out. In our tests on six compounds, our DFT code and VASP differed by 0.01 eV per atom on average in the coupling's effect on the formation energy.", "The hull is built from a list of measured and predicted phases of these elements, in the same method. Most of those were relaxed by a learned potential and then loosely by DFT, which in a few left the potential's cell as it was.", "Without spin–orbit coupling, which lowers free atoms of Tl, Pb, Bi and Po, the cohesive energy is too high.", "The states at the Fermi level are averaged over about 0.1 eV.", "A label such as Li1 counts that element's sites, in the structure's order.", "Our list of phases has no other structure of this formula, so none was compared."], "structure": {"cell": {"a": 3.338, "c": 10.099}, "sites": [["Li", "1a", 0, 0, 0], ["Li", "2g", 0, 0, 0.3186], ["Hg", "2h", 0.5, 0.5, 0.161], ["Tl", "1d", 0.5, 0.5, 0.5]], "relaxed_in": "r²SCAN", "before_relaxation": {"source": "a calculated one from the Open Quantum Materials Database", "space_group": "P4/mmm", "cell": {"a": 3.353, "c": 10.112}, "sites": [["Li", "1a", 0, 0, 0], ["Li", "2g", 0, 0, 0.3178], ["Hg", "2h", 0.5, 0.5, 0.1611], ["Tl", "1d", 0.5, 0.5, 0.5]]}}, "values": {"formation_energy_eV_per_atom": -0.338, "energy_above_hull_meV_per_atom": 0, "cohesive_energy_eV_per_atom": 1.63, "band_gap_eV": 0.0, "states_at_fermi_level_per_eV_per_atom": 0.29, "unenhanced_sommerfeld_coefficient_mJ_per_K2_per_mol_of_atoms": 0.69, "density_g_per_cm3": 9.24, "volume_Å3_per_atom": 18.75, "magnetic_order": "none", "formation_energy_with_spin_orbit_eV_per_atom": -0.372, "band_gap_with_spin_orbit_eV": 0.0, "states_at_fermi_level_with_spin_orbit_per_eV_per_atom": 0.29, "dimensions_of_bonding": 3, "is_polar": false, "nearest_neighbours_Å": {"Li–Hg": 2.85, "Li–Tl": 2.99}, "neighbours": {"Li1": "8 Hg at 2.87 Å and 6 Li (2 at 3.22 and 4 at 3.34 Å)", "Li2": "4 Hg at 2.85 Å, 4 Tl at 2.99 Å and 5 Li (1 at 3.22 and 4 at 3.34 Å)", "Hg": "8 Li (4 at 2.85 and 4 at 2.87 Å), 5 Hg (1 at 3.25 and 4 at 3.34 Å) and 1 Tl at 3.42 Å", "Tl": "8 Li at 2.99 Å, 4 Tl at 3.34 Å and 2 Hg at 3.42 Å"}, "lowest_mixture_of_other_formulas": [{"formula": "Li4Hg3Tl", "space_group": "P4/mmm", "share_of_atoms": 0.8, "formation_energy_eV_per_atom": -0.348, "structure_is_from": "Alexandria"}, {"formula": "Li3HgTl2", "space_group": "P4/mmm", "share_of_atoms": 0.2, "formation_energy_eV_per_atom": -0.294, "structure_is_by_analogy": true}], "energy_above_that_mixture_meV_per_atom": -1}, "notes_on_the_results": {"notes": ["The formation energy is relative to bcc Li, solid Hg and hcp Tl.", "The relaxed crystal is itself among the listed phases, one from OQMD.", "No lower state came from starting with parallel spins."]}, "run_times": {"relaxation_and_ground_state": ["The learned potential PET-MAD, first guess at the structure, which DFT may not use (6 atoms): 8 s on 4 vCPUs (AMD EPYC).", "Our DFT code, r²SCAN single point, 5 runs (6 atoms): from 3 s (288 k-points, light settings) to 12 s (288 k-points, spin-polarised, light settings) on 4 vCPUs, summing to 33 s.", "Our DFT code, r²SCAN relaxation (6 atoms, 324 k-points, 9 steps): 10 s on 4 vCPUs (AMD EPYC).", "Our DFT code, r²SCAN relaxation (6 atoms, 768 k-points, 6 steps): 9 s on 16 vCPUs (Intel Xeon).", "Our DFT code, r²SCAN single point with band energies (6 atoms, 392 k-points, bands at 196 k-points): 9 s on 4 vCPUs (AMD EPYC).", "Our DFT code, r²SCAN single point with density of states (6 atoms, 144 k-points, 1,152-point k-mesh for the density of states): 9 s on 4 vCPUs (AMD EPYC).", "Our DFT code, r²SCAN+SOC single point with density of states (6 atoms, 144 k-points, 1,152-point k-mesh for the density of states): 10 s on 16 vCPUs (Intel Xeon).", "Together these used 9.7 vCPU-minutes."]}}